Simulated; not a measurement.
{"formula": "LaZnIn2", "space_group": "Cmcm", "property": "relaxed structure and formation energy", "method": {"name": "r²SCAN", "program": "dft", "known_error": "On alloys and other crystals with few anions or none in our tests, it missed measured formation enthalpies by 0.05 eV per atom and volumes by 1.5% on average. Its competing phases and elements may have used any of our builds. Put on one zero, their energies agreed within 0.13 meV per atom in nine of ten, but about one magnetic run in fifty ended in another state."}, "notes": ["A learned potential took the relaxation's first steps, and DFT finished it. No distortion of lower symmetry was looked for, except any that an order of spins or orbitals brings, so the crystal may be unstable against one.", "The hull is built from a list of measured and predicted phases of these elements, in the same method. Most of those were relaxed by a learned potential and then loosely by DFT, which in a few left the potential's cell as it was.", "The states at the Fermi level are averaged over about 0.1 eV.", "A label such as La1 counts that element's sites, in the structure's order.", "The formation energy is relative to double hcp La, hcp Zn and tetragonal In.", "Our list of phases has no other structure of this formula, so none was compared."], "values": {"formation_energy_eV_per_atom": -0.545, "energy_above_hull_meV_per_atom": 28, "cohesive_energy_eV_per_atom": 3.1, "band_gap_eV": 0.0, "states_at_fermi_level_per_eV_per_atom": 0.33, "unenhanced_sommerfeld_coefficient_mJ_per_K2_per_mol_of_atoms": 0.77, "density_g_per_cm3": 7.22, "volume_Å3_per_atom": 24.96, "magnetic_order": "none", "dimensions_of_bonding": 3, "is_polar": false, "nearest_neighbours_Å": {"Zn–In": 2.67, "In–In": 2.78, "La–Zn": 3.31}, "neighbours": {"La1": "4 Zn at 3.48 Å and 10 In (2 at 3.50, 4 at 3.52 and 4 at 3.82 Å)", "La2": "4 Zn at 3.31 Å and 9 In at 3.35 to 3.55 Å", "Zn": "5 In at 2.67 to 2.91 Å and 4 La (2 at 3.31 and 2 at 3.48 Å)", "In1": "5 In (1 at 2.78 and 4 at 3.21 Å), 2 Zn at 2.79 Å and 5 La (1 at 3.55 and 4 at 3.82 Å) [distorted cuboctahedron]", "In2": "2 Zn at 2.67 Å, 1 In at 2.78 Å and 6 La (2 at 3.38 and 4 at 3.52 Å)", "In3": "3 Zn (2 at 2.75 and 1 at 2.91 Å), 3 In (1 at 3.01 and 2 at 3.21 Å) and 4 La (1 at 3.35, 2 at 3.41 and 1 at 3.50 Å)"}, "lowest_mixture_of_other_formulas": [{"formula": "LaZn2In2", "space_group": "I4/mmm", "share_of_atoms": 0.625, "formation_energy_eV_per_atom": -0.514, "structure_is_by_analogy": true}, {"formula": "LaIn2", "space_group": "Imma", "share_of_atoms": 0.375, "formation_energy_eV_per_atom": -0.67, "structure_is_from": "the Materials Project"}], "energy_above_that_mixture_meV_per_atom": 28}, "structure": {"cell": {"a": 4.696, "b": 17.526, "c": 9.706}, "sites": [["La", "4a", 0, 0, 0], ["La", "4c", 0, 0.1954, 0.25], ["Zn", "8f", 0, 0.3544, 0.5263], ["In", "4c", 0, 0.3978, 0.25], ["In", "4c", 0, 0.5566, 0.25], ["In", "8f", 0, 0.1929, 0.5948]], "relaxed_in": "r²SCAN", "before_relaxation": {"source": "a calculated one from the Alexandria database", "space_group": "Cmcm", "cell": {"a": 4.697, "b": 17.684, "c": 9.785}, "sites": [["La", "4a", 0, 0, 0], ["La", "4c", 0, 0.1951, 0.25], ["Zn", "8f", 0, 0.3555, 0.5269], ["In", "4c", 0, 0.3978, 0.25], ["In", "4c", 0, 0.5561, 0.25], ["In", "8f", 0, 0.1938, 0.5945]]}}, "notes_on_the_results": {"notes": ["No lower state came from starting with parallel or opposed spins."]}, "run_times": {"relaxation_and_ground_state": ["The learned potential PET-MAD, first guess at the structure, which DFT may not use (16 atoms): 10 s on 4 vCPUs (AMD EPYC).", "r²SCAN single point, 2 runs (16 atoms): 14 s (80 k-points, light settings) and 22 s (24 k-points, spin-polarised) on 4 vCPUs (AMD EPYC).", "r²SCAN single point, 9 runs: from 12 s to 35 s (both of those: 16 atoms, 80 k-points, spin-polarised, light settings) on 16 vCPUs (AMD EPYC), summing to 2.6 min.", "r²SCAN relaxation (16 atoms, 120 k-points, 6 steps): 14 s on 16 vCPUs (AMD EPYC).", "r²SCAN single point with band energies (16 atoms, 108 k-points, bands at 118 k-points): 26 s on 16 vCPUs (AMD EPYC).", "Together these used 56 vCPU-minutes."]}}